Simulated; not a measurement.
{"formula": "ErPtGe", "space_group": "Pnma", "property": "orbital make-up of the electronic states", "method": {"name": "r²SCAN, with Löwdin's projections of the states", "program": "our DFT code", "known_error": "In our tests on 61 crystals, our DFT code and VASP agreed within 0.05 eV on a centre and 1 point on a share nine times in ten, but another choice of orbitals often changes a share by 10 to 60% of itself, and typically moves a centre by 0.1 eV, or by 0.3 for an early metal's d and 0.7 for a metal's p."}, "notes": ["Our DFT code projects the states on free atoms' orbitals, made orthogonal by Löwdin's method, and our own script averages over energy, so counts and shares are approximate.", "A shell's centre is the mean energy of the middle 80% of its filled states, over all its element's atoms, and its marks are the means around their 10% and 90% points. Its count includes its share of the bonds, so a formally empty shell has one too.", "Energies are from the Fermi level, and states are counted down to −12 eV, or −17 for Er 5d, Ge 4s and Ge 4p. A shell may have gaps between its marks, so its centre is a mean and needn't be a level. Weight in a distant band can pull a mark far out, and the centre too.", "Densities of states are of both spins, and are converged to about 5%, except beside narrow peaks and in dips. Those at the Fermi level are averaged over about 0.1 eV, so beside a steep edge they take in its tail.", "The rest of the states lies in shells that aren't named, such as most elements' outer s, or in no orbital, as between the atoms. Most metals' empty p shells aren't projected on, so their neighbours' counts and shares take in part of that weight.", "The d shell of Er is wide enough to take in part of the neighbours' states, so its weight in the filled states and at the Fermi level can be too high.", "These states are calculated without spin–orbit coupling, which would split Pt 5d.", "The remaining notes are on the crystal's structure and ground state.", "Er is calculated as trivalent, with its 4f electrons held in the core, so their moment and levels are left out. Its PAW file is pslibrary's, regenerated with an added f projector that was set by agreement with VASP.", "The ground state's values with spin–orbit coupling are our DFT code's without it, plus the changes that VASP finds in r²SCAN, since our DFT code can't add it with our PAW files that hold 4f electrons in the core."], "values": {"filled_shells": {"Er 5d": {"electrons_per_atom": 2.1, "centre_eV": -3.04, "lower_mark_eV": -8.0, "upper_mark_eV": -0.4}, "Pt 5d": {"electrons_per_atom": 8.9, "centre_eV": -3.87, "lower_mark_eV": -5.3, "upper_mark_eV": -2.1}, "Ge 4s": {"electrons_per_atom": 1.4, "centre_eV": -9.26, "lower_mark_eV": -10.6, "upper_mark_eV": -3.3}, "Ge 4p": {"electrons_per_atom": 3.0, "centre_eV": -3.45, "lower_mark_eV": -6.0, "upper_mark_eV": -0.6}}, "states_at_the_fermi_level_per_eV_per_atom": 0.37, "mean_states_per_eV_per_atom_in_ranges_from_the_fermi_level": {"−1.5 to 0 eV": 0.52, "−0.3 to 0 eV": 0.41, "0 to 0.3 eV": 0.33, "0 to 1.5 eV": 0.39}, "shares_at_the_fermi_level_percent": {"Er 5d": 40, "Ge 4p": 30, "Pt 5d": 19, "Ge 4s": 2, "the rest": 8}, "states_at_the_fermi_level_per_eV_per_atom_of_its_element": {"Er 5d": 0.44, "Pt 5d": 0.22, "Ge 4s": 0.024, "Ge 4p": 0.34}}, "structure": {"cell": {"a": 6.947, "b": 4.325, "c": 7.538}, "sites": [["Er", "4c", 0.0033, 0.25, 0.2043], ["Pt", "4c", 0.2947, 0.25, 0.9164], ["Ge", "4c", 0.1901, 0.25, 0.5896]], "relaxed_in": "r²SCAN", "starting_structure": "a calculated one from the Materials Project"}, "ground_state": {"method": "r²SCAN", "program": "our DFT code", "energy_above_hull_meV_per_atom": 0, "magnetic_order_without_4f_moments": "none"}, "notes_on_the_results": {"notes": ["Within 1.5 eV of the Fermi level the density of states, per eV and atom and averaged over about 0.1 eV, is highest (0.94) at +1.30 eV. Within 1.5 eV of the Fermi level it is lowest (0.21) at +0.80 eV."]}, "run_times": {"this_property": ["Our DFT code, r²SCAN single point with density of states (12 atoms, 200 k-points, 1,350-point k-mesh for the density of states): 69 s on 16 vCPUs (AMD EPYC)."]}}